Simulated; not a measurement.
{"formula": "La7NiRh4", "space_group": "Cm", "property": "Bader charges", "method": {"name": "r²SCAN, with Bader's analysis of the density", "program": "our DFT code", "known_error": "In our tests on over 100 crystals, our DFT code's and VASP's mean charges of an element differed by 0.01 e in the median, and by about 0.3 e at most, in perchlorates, where our DFT code's match a calculation with all the electrons."}, "notes": ["Sites are numbered by element in the order of the structure's list, and are given only where an element's atoms differ by 0.05 e or more.", "A Bader charge is not an oxidation state: in a salt it's usually smaller, and in an alloy it also counts how the atoms share the space.", "Our own script averages the atoms' charges, and gives any maximum of the density on a bond between two like atoms of a non-metal or metalloid to those atoms.", "Electrons between the atoms, as in an electride, count as an atom's unless the density has a maximum there."], "structure": {"cell": {"a": 13.651, "b": 4.038, "c": 12.417, "beta": 105.07}, "sites": [["La", "2a", 0, 0, 0], ["La", "2a", 0.0882, 0, 0.5715], ["La", "2a", 0.3065, 0, 0.422], ["La", "2a", 0.3886, 0, 0.7294], ["La", "2a", 0.5461, 0, 0.2925], ["La", "2a", 0.6987, 0, 0.8378], ["La", "2a", 0.7806, 0, 0.1442], ["Ni", "2a", 0.9294, 0, 0.3587], ["Rh", "2a", 0.044, 0, 0.784], ["Rh", "2a", 0.1576, 0, 0.2132], ["Rh", "2a", 0.3466, 0, 0.9678], ["Rh", "2a", 0.7364, 0, 0.5895]], "relaxed_in": "r²SCAN", "starting_structure": "a calculated one from the Alexandria database"}, "values": {"mean_charges_e": {"La": 1.19, "Ni": -1.43, "Rh": -1.72}, "charges_of_unlike_sites_e": {"La1": 1.19, "La2": 1.14, "La3": 1.16, "La4": 1.22, "La5": 1.18, "La6": 1.2, "La7": 1.2, "Rh1": -1.65, "Rh2": -1.67, "Rh3": -1.77, "Rh4": -1.79}, "mean_basin_volumes_Å3": {"La": 25.6, "Ni": 26.3, "Rh": 31.2}}, "ground_state": {"method": "r²SCAN", "program": "our DFT code", "energy_above_hull_meV_per_atom": 31, "magnetic_order": "none"}, "run_times": {"this_property": ["Our DFT code, r²SCAN single point with Bader charges (12 atoms, 288 k-points): 45 s on 16 vCPUs (AMD EPYC)."]}}